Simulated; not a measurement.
{"formula": "CH6N6O", "space_group": "P2_1/c", "property": "electric field gradients and quadrupole couplings", "method": {"name": "r²SCAN+rVV10", "program": "dft", "known_error": "In our tests on 74 crystals, 83 quadrupole couplings of various elements lay typically 10% from the measured ones, and within 25% four times in five, though small ones can be far off."}, "notes": ["The gradients are for atoms at rest. Vzz is the tensor's principal value of largest size. A coupling is the size of eQVzz/h, for the isotope's tabulated quadrupole moment Q (Stone, IAEA, INDC(NDS)-0833, 2021). A site's number counts its element's sites in the structure's order.", "Our tests had no ²H, and no ¹⁴N in a molecule. Where water or a CH₃, NH₃ or NH₄ group turns, a measured coupling is an average, and can be far smaller.", "The remaining notes are on the crystal's structure and ground state.", "In a crystal of molecules, the gap in r²SCAN+rVV10 was typically 35 to 45% narrower than by G₀W₀ in our tests."], "caution": "Some of these results are doubtful; see the notes after them.", "structure": {"cell": {"a": 10.523, "b": 6.594, "c": 6.577, "beta": 102}, "sites": [["C", "4e", 0.2014, 0.2099, 0.3234], ["H", "4e", 0.0303, 0.7381, 0.0916], ["H", "4e", 0.1151, 0.6226, 0.443], ["H", "4e", 0.1192, 0.6186, 0.9482], ["H", "4e", 0.1937, 0.7382, 0.6534], ["H", "4e", 0.4092, 0.598, 0.7224], ["H", "4e", 0.4008, 0.6252, 0.9677], ["O", "4e", 0.0976, 0.1107, 0.3091], ["N", "4e", 0.1141, 0.7501, 0.0335], ["N", "4e", 0.2193, 0.0878, 0.8324], ["N", "4e", 0.3224, 0.1281, 0.3347], ["N", "4e", 0.3506, 0.5764, 0.8264], ["N", "4e", 0.3479, 0.054, 0.8473], ["N", "4e", 0.4115, 0.2213, 0.8498]], "relaxed_in": "r²SCAN+rVV10", "starting_structure": "a measured one from the Crystallography Open Database"}, "values": {"sites": {"C": {"Vzz_1e21_V_per_m2": -1.83, "asymmetry": 0.68}, "H1": {"Vzz_1e21_V_per_m2": 2.67, "asymmetry": 0.03, "isotope": "2H", "quadrupole_coupling_size_MHz": 0.185, "highest_NQR_line_MHz": 0.14}, "H2": {"Vzz_1e21_V_per_m2": 2.82, "asymmetry": 0.04, "isotope": "2H", "quadrupole_coupling_size_MHz": 0.195, "highest_NQR_line_MHz": 0.148}, "H3": {"Vzz_1e21_V_per_m2": 2.47, "asymmetry": 0.01, "isotope": "2H", "quadrupole_coupling_size_MHz": 0.17, "highest_NQR_line_MHz": 0.128}, "H4": {"Vzz_1e21_V_per_m2": 2.97, "asymmetry": 0.04, "isotope": "2H", "quadrupole_coupling_size_MHz": 0.205, "highest_NQR_line_MHz": 0.156}, "H5": {"Vzz_1e21_V_per_m2": 3.27, "asymmetry": 0.16, "isotope": "2H", "quadrupole_coupling_size_MHz": 0.226, "highest_NQR_line_MHz": 0.178}, "H6": {"Vzz_1e21_V_per_m2": 3.33, "asymmetry": 0.15, "isotope": "2H", "quadrupole_coupling_size_MHz": 0.23, "highest_NQR_line_MHz": 0.182}, "O": {"Vzz_1e21_V_per_m2": 12.8, "asymmetry": 0.59, "isotope": "17O", "quadrupole_coupling_size_MHz": 7.93, "highest_NQR_line_MHz": 2.24}, "N1": {"Vzz_1e21_V_per_m2": 0.5, "asymmetry": 0.99, "isotope": "14N", "quadrupole_coupling_size_MHz": 0.249, "highest_NQR_line_MHz": 0.249}, "N2": {"Vzz_1e21_V_per_m2": 7.0, "asymmetry": 0.85, "Vzz_axis": "at 49° to its shortest bond (to C)", "isotope": "14N", "quadrupole_coupling_size_MHz": 3.46, "highest_NQR_line_MHz": 3.33}, "N3": {"Vzz_1e21_V_per_m2": -9.72, "asymmetry": 0.45, "Vzz_axis": "at 89° to its shortest bond (to N)", "isotope": "14N", "quadrupole_coupling_size_MHz": 4.81, "highest_NQR_line_MHz": 4.15}, "N4": {"Vzz_1e21_V_per_m2": -11.7, "asymmetry": 0.86, "Vzz_axis": "at 64° to the line to its nearest atom, an H", "isotope": "14N", "quadrupole_coupling_size_MHz": 5.79, "highest_NQR_line_MHz": 5.58}, "N5": {"Vzz_1e21_V_per_m2": -9.04, "asymmetry": 0.42, "Vzz_axis": "at 55° to its shortest bond (to N)", "isotope": "14N", "quadrupole_coupling_size_MHz": 4.47, "highest_NQR_line_MHz": 3.82}, "N6": {"Vzz_1e21_V_per_m2": 7.6, "asymmetry": 0.97, "isotope": "14N", "quadrupole_coupling_size_MHz": 3.75, "highest_NQR_line_MHz": 3.73}}}, "ground_state": {"method": "r²SCAN+rVV10", "program": "dft", "energy_above_hull_meV_per_atom": 215, "magnetic_order": "none"}, "notes_on_the_results": {"notes": ["By Löwdin's projections, N3's p orbital along the axis of Vzz holds 1.54 electrons, and the two across it 1.09 each on average; N4's p orbital along the axis of Vzz holds 1.76 electrons, and the two across it 1.17 each on average; N5's p orbital along the axis of Vzz holds 1.49 electrons, and the two across it 1.06 each on average. These counts move charge from anions to cations, so they compare only between sites with like neighbours, and to about 0.03 electron. In our tests such counts followed large changes of a gradient, but not always those of about 10%.", "Where the asymmetry is near 1, Vzz's sign and axis say little.", "The remaining notes are on the crystal's structure and ground state.", "Its volume ends 6% smaller than in the measured structure from which it began. The calculation leaves out thermal and zero-point expansion."]}, "run_times": {"this_property": ["r²SCAN+rVV10 single point with electric field gradients (56 atoms, 90 k-points): 19 s on 16 vCPUs (Intel Xeon).", "r²SCAN+rVV10 single point (56 atoms, 90 k-points): 26 s on 16 vCPUs (Intel Xeon).", "Together these used 12 vCPU-minutes."]}}